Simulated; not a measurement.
{"formula": "Mg2GeS4", "space_group": "I-42m", "property": "refractive index and optical absorption", "method": {"name": "r²SCAN by independent particles, moved to HSE06's gap, without excitons, local fields, phonons or spin–orbit coupling", "program": "dft", "known_error": "In our tests on 54 crystals with direct gaps over 1.2 eV, it missed the refractive index measured below the gap by 3% on average, while Abbe numbers were about a quarter too high, and absorption near the edge was often only half the measured."}, "notes": ["Coordinates of k are in the reciprocal axes of the conventional cell.", "The remaining notes are on the crystal's structure and ground state.", "The gap in r²SCAN is typically 20 to 30% too narrow, by our tests."], "caution": "The crystal's structure or ground state is in some doubt; see the notes after the results.", "values": {"refractive_index_at_long_wavelengths": 2.06, "electronic_permittivity": 4.26, "refractive_index_at_589_nm": 2.13, "refractive_index_at_589_nm_by_polarisation": {"across c": 2.15, "along c": 2.1}, "birefringence_at_long_wavelengths": 0.043, "birefringence_at_589_nm": 0.045, "abbe_number": 22, "onset_of_direct_absorption_at_1_per_μm_eV": 4.43, "onset_above_band_gap_eV": 0.38, "onset_of_direct_absorption_at_10_per_μm_eV": 4.51, "direct_absorption_at_589_nm_per_μm": 0, "efficiency_of_an_ideal_solar_cell_0.5_μm_thick_by_direct_absorption_percent": 0.0}, "structure": {"cell": {"a": 5.933, "c": 9.574}, "sites": [["Mg", "4d", 0, 0.5, 0.25], ["Ge", "2a", 0, 0, 0], ["S", "8i", 0.2275, 0.2275, 0.1175]], "relaxed_in": "r²SCAN", "starting_structure": "a calculated one from the Alexandria database"}, "ground_state": {"method": "r²SCAN", "program": "dft", "energy_above_hull_meV_per_atom": 58, "magnetic_order": "none"}, "notes_on_the_results": {"notes": ["Every transition is moved up by 0.71 eV, which makes the least direct gap 4.31 eV, as in HSE06. The band gap in HSE06 is 4.05 eV, and without phonons nothing is absorbed between the two.", "The transition across r²SCAN's least direct gap, at the zone-boundary point k = (0, 0, 1), is weak: its Kane energy 2|p|²/m is 0.01 eV, as a mean over polarisations (0.02 across c and 0.00 along c). That is summed over the 2 transitions within about 0.03 eV of the lowest. The first transition at that point whose mean Kane energy is 1 eV or more lies 1.19 eV higher.", "The polarisations' onsets lie close together: their spread, from where one reaches 1 per μm to where all do, is 0.02 eV.", "Up to 11 eV, the mean ε₂, smoothed by 0.1 eV, has peaks of 2.7 at 5.0 eV and 8.5 at 7.3 eV.", "The onsets share the error of HSE06's gap. In our tests on crystals other than halides to which it gave 4 to 6 eV, HSE06 missed 14 measured band gaps by 0.4 eV on average, nearly always too narrow, and 28 edges of absorption by as much, either way.", "The remaining notes are on the crystal's structure and ground state.", "The crystal lies 58 meV per atom above another structure of this formula, one from the Materials Project in space group Pnma."]}, "run_times": {"this_property": ["HSE06 single point with band energies (7 atoms, 32 k-points, bands at 6 k-points): 11 s on 16 vCPUs (AMD EPYC).", "r²SCAN single point with independent-particle optics (7 atoms, 5×5×5 k-mesh, 61 bands, k·p interpolation between the k-points): 24 s on 4 vCPUs (AMD EPYC).", "r²SCAN single point with independent-particle optics (7 atoms, 5×5×5 k-mesh, 1 k-point for the optics, 17 empty bands): 9 s on 4 vCPUs (AMD EPYC).", "Together these used 5.1 vCPU-minutes."]}}